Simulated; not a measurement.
{"formula": "Ba12Ag6Sn", "space_group": "Im-3", "property": "orbital make-up of the electronic states", "method": {"name": "r²SCAN, with Löwdin's projections of the states", "program": "our DFT code", "known_error": "In our tests on 61 crystals, our DFT code and VASP agreed within 0.05 eV on a centre and 1 point on a share nine times in ten, but another choice of orbitals often changes a share by 10 to 60% of itself, and typically moves a centre by 0.1 eV, or by 0.3 for an early metal's d and 0.7 for a metal's p."}, "notes": ["Our DFT code projects the states on free atoms' orbitals, made orthogonal by Löwdin's method, and our own script averages over energy, so counts and shares are approximate.", "The values leave out spin–orbit coupling."], "caution": "Some of these results are doubtful; see the notes after them.", "values": {"filled_shells": null, "shares_at_the_fermi_level_percent": null}, "structure": {"cell": {"a": 11.695}, "sites": [["Ba", "24g", 0, 0.1803, 0.2967], ["Ag", "12e", 0.1215, 0, 0.5], ["Sn", "2a", 0, 0, 0]], "relaxed_in": "r²SCAN", "starting_structure": "a calculated one from the Alexandria database"}, "ground_state": {"method": "r²SCAN", "program": "our DFT code", "energy_above_hull_meV_per_atom": 29, "magnetic_order": "none"}, "notes_on_the_results": {"notes": ["A run for this analysis departs from the ground state's: a moment differs by 0.24 μB. So one of the two isn't converged, or they are in different states. For that reason its figures, which follow, don't count as the crystal's values. Filled states per atom, of the shells that this analysis covers, with their centre, and in brackets their mean energies around the 10% and the 90% mark: Ba 5p, 6.0 electrons at −14.55 eV (−14.79 to −14.38); Ag 4d, 9.9 electrons at −5.06 eV (−5.51 to −4.68); Sn 5s, 1.8 electrons at −6.54 eV (−6.58 to −5.56); Sn 5p, 4.3 electrons at −1.15 eV (−1.78 to −0.54). Energies are from the Fermi level, and states are counted down to −12 eV, or −17 for Ba 5p, Sn 5s and Sn 5p. A shell may have gaps between its marks, and a little weight in a distant band can pull either one far out.", "A run for this analysis departs from the ground state's: a moment differs by 0.24 μB. So one of the two isn't converged, or they are in different states. For that reason its figures, which follow, don't count as the crystal's values. States at the Fermi level, per eV and per atom of each element: Ba 5d 1.229, Ag 4d 0.028, Sn 5s 0.007 and Sn 5p 0.332. So the states there are 77% Ba 5d, 1% Ag 4d, 2% Sn 5p and 20% in other orbitals. The d shell of Ba is wide enough to take in part of its neighbours' states, so its share can be too high. All the states, of both spins, per eV and atom: 1.007 at the Fermi level. Below it they average 0.724 over 0.3 eV and 0.660 over 1.5 eV, and above it 1.058 and 1.227. Within 1.5 eV of the Fermi level, and averaged over about 0.1 eV, that density is highest (1.53) at +1.20 eV. It is lowest (0.20) at −0.95 eV.", "The remaining notes are on the crystal's structure and ground state.", "No moments are counted, by the atomic spheres and the net moment, but the run that gives the ground state's energy is spin-polarised, which the real crystal may not be. Its spin density's absolute value adds up to 0.21 μB per atom. Other results here may be for a state without spin."]}, "run_times": {"this_property": ["Our DFT code, r²SCAN single point with density of states, 4 runs (19 atoms, 8×8×8 k-mesh for the density of states, spin-polarised): from 85 s (5×5×5 k-mesh) to 7.0 min (7×7×7 k-mesh) on 16 vCPUs, summing to 17 min.", "Of these, the runs added for the analysis of the shells (methods run: r²SCAN) used 2.4 vCPU-hours.", "Of these, the runs added for the analysis of the Fermi level (methods run: r²SCAN) used 2.2 vCPU-hours.", "A calculation may also rest on runs that weren't added for it."]}}